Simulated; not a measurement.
{"formula": "MgO", "space_group": "Fm-3m", "property": "a dopant's or impurity's charge states, levels and formation energy", "of": {"defect": "Gd on Mg's site"}, "series": ["Guests on Mg's site in MgO (Fm-3m)", "Gd on Mg's site in different crystals"], "results": {"r²SCAN": {"method": {"name": "r²SCAN supercell at one k-point, searched from several starting structures in PBEsol, corrected for its size, and set against HSE06's band edges, with the energies of the states that are stable or nearly so from a larger supercell of 160 atoms, with the 4f electrons of Gd held in the core, as many as Gd³⁺ has", "program": "VASP 6.6.1 for the supercells and the alignment of the band edges, and our DFT code for the host's permittivities, gap in HSE06 and competing phases, with our own scripts for the search, the relaxations and the size correction", "known_error": "As it's run here, 16 levels of single donors were 0.12 eV from measured ones on average, or 39% of their mean depth. It gave no value for 4 more, which may be the harder ones. The tests of the method as it's run here weren't blind: the calculation, and our rules for which values count, were refined after results on those cases had been seen, though nothing was fitted to them. With earlier builds and no larger supercell, a blind test missed our pass mark on 20 donors, whose depths were 0.15 eV from measured ones on average (75% of the mean depth). Any level at which the 4f shell of Gd gains or loses an electron is missing, and so is any charge that needs one. Formation energies were checked only for 8 interstitial 3d metals in Si, and were 0.43 eV (16%) from measured ones on average, and mostly too low.", "formation_energies": "They are VASP's, all raised by 0.29 eV, which is our DFT code's difference from it on single points at a charge of +1, each with its own elements. That is because VASP's PAW files here are lighter. At a charge of 0 the shifted energy still lies about 0.12 eV above our DFT code's."}, "values": {"host_band_gap_in_HSE06_eV": 6.54, "stable_charges": [1, 0], "further_charges_may_be_stable": true, "transition_levels": [{"charges": "+1/0", "rests_on": "the carrier's orbital in the distorted cell without it, which avoids self-interaction", "above_valence_band_eV": 6.0, "below_conduction_band_eV": 0.53, "kind": "electron localised at the defect"}], "formation_energy_with_fermi_level_at_valence_band_top_eV": {"+1": -2.42, "0": 3.59}, "formation_energy_with_fermi_level_in_mid_gap_eV": 0.85, "growth_for_these_energies": {"favours_the_defect": "most", "chemical_potentials_from_elements_at_0_K_eV": {"Gd": -0.45, "Mg": 0.0}, "in_equilibrium_with": ["elemental Mg", "solid Gd₂O₃ from the Materials Project"]}, "unpaired_electrons_outside_4f_shells": {"+1": 0, "0": 1}, "capture_of_a_carrier": {"charge_before": 0, "captures": "hole", "zero_phonon_line_eV": 6.0, "relaxation_energy_eV": 1.18, "mean_phonon_energy_meV": 82, "huang_rhys_factor": 14.5, "classical_barrier_to_nonradiative_capture_eV": 4.9, "emission_peak_if_radiative_eV": 4.82, "emission_width_at_300_K_eV": 0.76}}, "bader_charges": {"method": "Bader's partition of r²SCAN's density in our DFT code, on VASP's structures and spins, in units of e. They are usually much smaller than formal charges.", "by_the_cell's_charge": {"+1": {"guest": 2.05, "atom_that_it_replaces": 1.74, "nearest_neighbours": [{"element": "O", "count": 6, "mean_charge": -1.65, "in_the_perfect_crystal": -1.74}]}}}, "second_code": {"method": "Our DFT code repeated the stable states in r²SCAN as single points on VASP's structures and spins, with its own PAW files and its own energies of the elements. It then searched each for a lower electronic state, with the spin free and the atoms held. The structures, the band edges, any change in a larger supercell and any hydrogen-like estimate are taken from the first calculation, so those aren't checked. For a localised carrier only the closed shell at its structure was repeated, since its energy is taken from that.", "levels_above_valence_band": {"(+1/0)": {"VASP_eV": 6.0, "dft_eV": 5.89, "difference_as_percent_of_the_gap": -1.8}}, "formation_energy_from_the_elements_in_mid_gap": {"VASP_eV": 0.11, "dft_eV": 0.4, "difference_as_percent": 252.6}, "search_by_charge": {"+1": "It found no state more than 0.05 eV lower."}}}, "HSE06": {"method": {"name": "HSE06 supercell at one k-point, with the atoms relaxed from where r²SCAN left them after a search in PBEsol, and corrected for its size, with r²SCAN's changes of energy in a larger supercell of 160 atoms, with the 4f electrons of Gd held in the core, as many as Gd³⁺ has", "program": "Our DFT code, after the semilocal runs in VASP 6.6.1, with our own scripts for the search, the relaxations and the size correction", "known_error": "As it's run here, 19 levels of single donors were 0.10 eV from measured ones on average, or 32% of their mean depth. It gave no value for 1 more, which may be the harder ones. The tests of the method as it's run here weren't blind: the calculation, and our rules for which values count, were refined after results on those cases had been seen, though nothing was fitted to them. With an earlier build of VASP, no larger supercell and the atoms held, a blind test missed our pass mark on 20 donors, whose depths were 0.13 eV from measured ones on average (59% of the mean depth). Any level at which the 4f shell of Gd gains or loses an electron is missing, and so is any charge that needs one."}, "values": {"host_band_gap_eV": 6.54, "stable_charges": [1, 0], "further_charges_may_be_stable": true, "transition_levels": [{"charges": "+1/0", "above_valence_band_eV": null, "below_conduction_band_eV": null}]}}, "DD-RSH-CAM": {"method": {"name": "DD-RSH-CAM supercell at one k-point, with the atoms relaxed from where r²SCAN left them after a search in PBEsol, and corrected for its size, with r²SCAN's changes of energy in a larger supercell of 160 atoms, with the 4f electrons of Gd held in the core, as many as Gd³⁺ has", "program": "Our DFT code, after the semilocal runs in VASP 6.6.1, with our own scripts for the search, the relaxations and the size correction", "known_error": "As it's run here, 20 levels of single donors were 0.15 eV from measured ones on average, or 50% of their mean depth, and mostly too deep. The tests of the method as it's run here weren't blind: the calculation, and our rules for which values count, were refined after results on those cases had been seen, though nothing was fitted to them. With an earlier build of VASP, no larger supercell and the atoms held, a blind test missed our pass mark on 17 donors, whose depths were 0.19 eV from measured ones on average (79% of the mean depth). Any level at which the 4f shell of Gd gains or loses an electron is missing, and so is any charge that needs one."}, "values": {"host_band_gap_eV": 8.53, "stable_charges": [1, 0], "further_charges_may_be_stable": true, "transition_levels": [{"charges": "+1/0", "above_valence_band_eV": 8.3, "below_conduction_band_eV": 0.22}], "capture_of_a_carrier": {"charge_before": 0, "captures": "hole", "zero_phonon_line_eV": 8.3, "relaxation_energy_eV": 1.21, "mean_phonon_energy_meV": 83, "huang_rhys_factor": 14.5, "classical_barrier_to_nonradiative_capture_eV": 10.39, "emission_peak_if_radiative_eV": 7.09, "emission_width_at_300_K_eV": 0.78}}}}, "agreement": "The functionals r²SCAN, HSE06 and DD-RSH-CAM agree that this defect can turn positive (a donor level), and that it is stable at a charge of +1 and 0. A level counts here however deep it is, and needn't dope the crystal. Further charges may be stable in each. The one level that can be compared is (+1/0): r²SCAN and DD-RSH-CAM put it 92% and 97% of the way up their gaps, and differ by 5% of the gap. Levels that aren't settled in HSE06 are left out of this comparison, and may differ more. These results aren't independent: the hybrids start from r²SCAN's structures and spins, or from each other's, and try no other charge, and r²SCAN takes HSE06's band edges.", "formation_energy_from_the_elements_in_mid_gap": {"about": "The guest comes from its element at 0 K, and any atom that it replaces returns to its own, so no compound limits their chemical potentials. The Fermi level is in the middle of HSE06's gap, and each method has its own lowest charge there. The elements have r²SCAN's structures and magnetic orders in each method, but for weak moments and moves worth under 0.05 eV, and any change that r²SCAN found in a larger supercell is added in each. Unless it's noted otherwise, the r²SCAN and rev-vdW-DF2 values are VASP's, shifted by our DFT code's difference from it on single points in r²SCAN. The HSE06 value comes from the same code and supercells as its levels, with no dispersion forces. The rev-vdW-DF2 value comes from single points in VASP on r²SCAN's structures and spins, at each charge within 0.5 eV of the lowest in r²SCAN. HSE06's and rev-vdW-DF2's formation energies haven't been checked against measurements. The shift of VASP's values is 0.29 eV upwards. The 4f electrons of Gd are held in the core, in the metal too, which may move all these values alike by some tenths of an eV.", "r²SCAN": {"program": "VASP, shifted towards our DFT code", "charge": 1, "energy_eV": 0.4}, "HSE06": {"program": "our DFT code", "charge": 1, "energy_eV": 0.38, "by_charge_with_fermi_level_at_valence_band_top_eV": {"+1": -2.89}}, "rev-vdW-DF2": {"program": "VASP, shifted towards our DFT code", "charge": 1, "energy_eV": 0.6}, "agreement": {"on_the_sign": "they agree", "spread_eV": 0.22, "spread_as_percent_of_the_mean_size": 48}}, "explaining_quantities": {"about": "These are for the first supercell, and the charges that came out stable, except those whose energy is only an estimate. Each functional relaxes from the last one's structure, and stops once it's predicted to gain under 8 meV more (16 in r²SCAN, after its first step), so distances may be a few hundredths of an Å off its own minimum, or still the last one's. One k-point can split bonds that should be equal, by as much as 6% for a soft centre in a narrow gap, and so a splitting of that size doesn't show a real distortion. A guest's move off its site may be false too. Orbitals are Kohn–Sham ones at the supercell's one k-point, which misses the band edges, and count from that functional's own valence-band top with no correction for the cell's charge, so they aren't transition levels. The nearest atoms needn't all be bonded.", "host_band_edges_on_r²SCAN's_structure_with_the_mean_potentials_aligned": {"r²SCAN": {"valence_band_top_eV": 0.0, "conduction_band_bottom_eV": 5.66}, "HSE06": {"valence_band_top_eV": -0.84, "conduction_band_bottom_eV": 5.7}}, "host_static_permittivity_in_r²SCAN_principal_values": [9.8, 9.8, 9.8], "r²SCAN": {"moments_and_shares": "within VASP's atomic spheres", "nearest_atoms_of_the_replaced_atom_Å": {"O": [2.1, 2.1, 2.1, 2.1, 2.1, 2.1]}, "by_charge": {"+1": {"nearest_atoms_Å": {"O": [2.22, 2.22, 2.22, 2.22, 2.22, 2.22]}, "guest_off_its_site_Å": 0.0, "largest_move_of_a_host_atom_Å": 0.12, "the_cell's_moment_μB": 0, "highest_filled_orbital": {"eV": -0.23, "percent_on_the_guest": 0}, "lowest_empty_orbital": {"eV": 6.27, "percent_on_the_guest": 5}}, "0": {"nearest_atoms_Å": {"O": [2.23, 2.23, 2.29, 2.3, 2.3, 2.31]}, "guest_off_its_site_Å": 0.01, "largest_move_of_a_host_atom_Å": 0.2, "percent_of_the_trapped_carrier_on_the_guest": 79}}}, "HSE06": {"moments_and_shares": "Hirshfeld's and Voronoi's, in our DFT code", "nearest_atoms_of_the_replaced_atom_Å": {"O": [2.1, 2.1, 2.1, 2.1, 2.1, 2.1]}, "by_charge": {"+1": {"nearest_atoms_Å": {"O": [2.22, 2.22, 2.22, 2.22, 2.22, 2.22]}, "guest_off_its_site_Å": 0.0, "largest_move_of_a_host_atom_Å": 0.12, "the_cell's_moment_μB": 0, "highest_filled_orbital": {"eV": -0.24, "percent_on_the_guest": 0}, "lowest_empty_orbital": {"eV": 7.17, "percent_on_the_guest": 1}}}}, "DD-RSH-CAM": {"moments_and_shares": "Hirshfeld's and Voronoi's, in our DFT code", "nearest_atoms_of_the_replaced_atom_Å": {"O": [2.1, 2.1, 2.1, 2.1, 2.1, 2.1]}, "by_charge": {"+1": {"nearest_atoms_Å": {"O": [2.22, 2.22, 2.22, 2.22, 2.22, 2.22]}, "guest_off_its_site_Å": 0.0, "largest_move_of_a_host_atom_Å": 0.12, "the_cell's_moment_μB": 0, "highest_filled_orbital": {"eV": -0.26, "percent_on_the_guest": 0}, "lowest_empty_orbital": {"eV": 9.21, "percent_on_the_guest": 1}}, "0": {"nearest_atoms_Å": {"O": [2.24, 2.24, 2.3, 2.31, 2.31, 2.32]}, "guest_off_its_site_Å": 0.01, "largest_move_of_a_host_atom_Å": 0.21, "the_cell's_moment_μB": 1, "moment_on_the_guest_μB": 0.54, "highest_filled_orbital": {"eV": 7.1, "percent_on_the_guest": 49}, "lowest_empty_orbital": {"eV": 9.26, "percent_on_the_guest": 1}}}}}, "structure": {"host": {"relaxed_in": "r²SCAN", "relaxed_by": "our DFT code", "cell": {"a": 4.204}, "sites": [["Mg", "4a", 0, 0, 0], ["O", "4b", 0.5, 0.5, 0.5]], "starting_structure": "a measured one from the Crystallography Open Database"}, "defect_in_r²SCAN": {"supercell_vectors_Å": [[-6.306, 4.204, 6.306], [-6.306, -6.306, 4.204], [6.306, 4.204, 6.306]], "the_16_nearest_atoms_from_the_guest_by_charge_Å": {"+1": [["O", 0.0, 0.0, -2.22], ["O", -2.22, 0.0, 0.0], ["O", 0.0, 2.22, 0.0], ["O", 2.22, 0.0, 0.0], ["O", 0.0, -2.22, 0.0], ["O", 0.0, 0.0, 2.22], ["Mg", 0.0, -2.16, -2.16], ["Mg", 0.0, 2.16, -2.16], ["Mg", 0.0, 2.16, 2.16], ["Mg", -2.16, 0.0, -2.16], ["Mg", 0.0, -2.16, 2.16], ["Mg", -2.16, -2.16, 0.0], ["Mg", 2.16, 0.0, -2.16], ["Mg", -2.16, 0.0, 2.16], ["Mg", 2.17, 2.16, 0.0], ["Mg", 2.16, -2.16, 0.0]], "0": [["O", -2.23, -0.01, 0.0], ["O", 2.23, 0.0, 0.0], ["O", 0.0, 2.29, 0.0], ["O", 0.0, -0.01, -2.3], ["O", 0.0, 0.0, 2.3], ["O", 0.0, -2.31, 0.0], ["Mg", 0.0, 2.11, -2.12], ["Mg", 0.0, 2.12, 2.12], ["Mg", 0.0, -2.12, -2.12], ["Mg", 0.0, -2.12, 2.12], ["Mg", 2.13, 2.15, 0.0], ["Mg", -2.13, 2.15, 0.0], ["Mg", -2.13, -0.01, -2.15], ["Mg", 2.13, -0.01, -2.15], ["Mg", -2.13, 0.0, 2.16], ["Mg", 2.13, 0.0, 2.16]]}}}, "notes": {"on all the methods": ["Charges from +1 to −1 were calculated, in a supercell of 78 atoms whose images lie 9.9 Å apart. There, at one mean-value k-point, away from Γ, VASP relaxed 13 defect structures with PBEsol, and then, with r²SCAN, the best at each charge that the defect held. A relaxation stops, often at its first step in the second functional, once it is predicted to gain under 4 meV more in the first or 8 meV in the second (16 after its first step), and that gain is counted. One that runs out of steps may have up to 50 meV left. The size correction (after Kumagai and Oba) uses a static permittivity of 9.8. Of the structures in PBEsol, 4 began from random distortions, at a charge of +1. Where PBEsol left other forms near the best there, the lowest few were relaxed in r²SCAN too. That stage found no clearly lower state that is counted.", "The 4f electrons of Gd are held in the core, so any band edge, level or trapping that they would bring is left out. At a charge of −1 the extra electrons spread widely from each of the search's usual starting structures that settled in PBEsol, whose conduction band lies too low. So three distorted starting structures were relaxed again at a k-point where that band lies 1.20 eV higher. None gave a settled structure with those electrons localised in the gap. A DX centre isn't ruled out.", "Only the nearest neighbours are listed, so longer bonds may be left out.", "Every value leaves out spin–orbit coupling, which in r²SCAN hardly changes the host's gap.", "The host was relaxed with its symmetry kept. On a coarser k-mesh that both codes took, VASP's gap with the supercell's PAW files differs from our DFT code's in HSE06 by −0.033 eV (−0.5%), and in DD-RSH-CAM by −0.105 eV (−1.2%). The conduction-band bottom is set by our DFT code's gap, so depths below it from VASP's cells would change by as much against VASP's own.", "DD-RSH-CAM's share of exact exchange comes from the electronic permittivity in r²SCAN, and wasn't made self-consistent. Fitted to the screening in the random-phase approximation on r²SCAN's bands, its inverse range is 1.47 Å⁻¹.", "The search can still miss a lower structure. In 91 settled defects of a random sample, twelve further random starting structures at each charge that they held lowered the least energy at some Fermi level by over 0.1 eV in 11, in r²SCAN's first supercell. The median of those falls was 0.4 eV (17% of the gap), and the largest 1.9 eV. Counting unstable charges too, 27 of 424 states fell by over 0.1 eV. This record's values include no such further random structures.", "To scale any error here, 0.1 eV is 1.5% of this crystal's gap in HSE06. The tests and other runs of ours that the methods' notes cite mostly used earlier builds of the programs."], "on r²SCAN": ["Aligned by the mean electrostatic potential, HSE06's valence-band top lies 0.84 eV below r²SCAN's, and its conduction-band bottom 0.04 eV above r²SCAN's, whose gap is 5.66 eV with the supercell's settings. Unless it is said below, a deep level stays put while those edges move, so its depth changes by that edge's shift.", "With r²SCAN, VASP also relaxed the states that are stable or nearly so in a larger supercell, of 160 atoms whose images lie 12.6 Å apart, and corrected them likewise. That changed their energies by −0.06 eV at +1, −0.03 eV at 0 with the electron trapped and −0.03 eV at 0 with the electron trapped in another way. The results include those changes, while the structures and the relaxation that follows a capture are the first cell's. Any other charge takes the change of the nearest one that was repeated without a trapped carrier. Counting from the valence-band top, the first cell alone gave (+1/0) at 5.97 eV.", "At the level (+1/0) the electron is localised on a single Gd (one with 6 O neighbours). Its energy is taken from the orbital that it fills, in the distorted cell with that orbital empty, since r²SCAN would spread it out, and moves with the conduction-band bottom from r²SCAN to HSE06. It isn't known whether the defect can turn negative, since no starting structure put a second electron into the first one's distortion.", "At a charge of +1, it has 6 O at 2.22 Å, where Mg had 6 O at 2.10 Å. At a charge of 0 the defect has the localised electron. 79% of its orbital is on one Gd. The Gd's 6 bonds to O, of 2.22 Å, lengthen by between 0.00 and 0.08 Å.", "At a charge of 0 the defect can capture a hole from the valence-band top, which frees 6.00 eV. The atoms then move, by 1.0 amu^½ Å in mass-weighted distance, and give 1.18 eV to phonons, so the emission peaks at 4.82 eV. Of that relaxation, 0.51 eV is the correction for the cell's size, mostly for the ions' polarisation beyond it. The motion and its forces are only those within the cell. By the forces that set off that motion, the phonons' mean energy is 82 meV, and so the Huang–Rhys factor is 15. That makes the band 0.73 eV wide at half its height in the cold, and 0.76 eV at 300 K. The two states' parabolas cross 4.9 eV up, which is the classical barrier to capture without light. Any error in HSE06's gap passes into these energies. Stiff modes rule the phonons' mean energy, so the Huang–Rhys factor is a lower bound. This isn't the light of a transition within Gd's own d or f shells, which wasn't calculated. The hole is taken from its band's edge, though by this method it first traps itself in this crystal, by 0.33 eV, which would lower the zero-phonon line by as much. In our tests of an earlier version of this method in GaN, emission peaks were 0.15 to 0.9 eV too low, or 4 to 26% of its gap.", "O₂ is taken as no richer than at 1000 K and 1 bar, and all else is at 0 K. With the Fermi level less than 2.42 eV above the valence-band top its energy is below zero, so it would form until it had pushed the Fermi level back.", "HSE06 often makes so wide a gap too narrow, by a few tenths of an eV or, in the widest, by over 2 eV, so levels may lie further from one edge or both than is given, and one just inside the true gap may be missed. The edges' error also passes into the formation energies of charged states, and of those with a shallow or localised carrier.", "The chemical potentials rest on energies at 0 K in r²SCAN, by our DFT code, of the elements, the host and any competing phases, each relaxed within its symmetry and searched for lower magnetic states in small cells. Those phases were picked from lists of known and predicted crystals by earlier calculations and learned potentials' estimates, so one may have been missed. Unmeasured cells that seem to be only the host with a little of the guest weren't counted.", "In our DFT code's runs too the 4f electrons of Gd were held in the core, which can put a potential that is counted from the metal some tenths of an eV off."], "on HSE06": ["Our DFT code then relaxed the perfect cell and two of the defect's structures in HSE06, on the same lattice. The perfect cell's atoms hardly moved. The valence-band top is the perfect cell's highest level, moved by HSE06's step from its k-point to the true top, and the gap of 6.5 eV is HSE06's by our DFT code.", "At each structure's end our DFT code searched for a lower electronic state, with the net spin free. The atoms were held in that search, so it can miss a state that is lower only once they have moved. For the states that count it found none more than 0.03 eV lower.", "With r²SCAN, VASP also relaxed the states that are stable or nearly so in a larger supercell, of 160 atoms whose images lie 12.6 Å apart, and corrected them likewise. That changed their energies by −0.06 eV at +1 and −0.03 eV at 0. HSE06 wasn't run in that cell, and its energies at those charges are given the same changes. Any other charge takes the change of the nearest one that was repeated without a trapped carrier. Where its own electron is spread and not trapped, that state takes the change of the one without it.", "As the Fermi level rises through the gap, the defect's charge goes from +1 to 0. (+1/0) isn't settled: at a charge of 0, the study in r²SCAN, with self-interaction taken out, traps its electron, and the hybrid binds it less than that study does, and by under 0.6 eV if at all, starting from a structure from that study. It isn't known whether the defect can turn negative.", "Counting from the valence-band top, the study from r²SCAN's energies, in the same gap, has (+1/0) at 6.00 eV. That study's energy at a charge of 0 isn't plain r²SCAN's, whose self-interaction tends to spread a carrier. The trapped electron's energy is taken from its orbital, as calculated in the same structure without that carrier.", "At a charge of +1, it has 6 O at 2.22 Å, where Mg had 6 O at 2.10 Å.", "The defect's own relaxation in HSE06 gained 0.01 eV at +1. With self-interaction taken out, the study in r²SCAN traps an electron 0.53 eV from the conduction-band bottom, at a charge of 0. Methods can differ by half an eV or more on such a carrier, even on one structure.", "These further numbers aren't settled. A state at a charge of 0 isn't counted, since a carrier is bound less than in r²SCAN with its self-interaction taken out. If it is counted, then by HSE06's own states, at +1 and 0, (+1/0) lies 0.35 eV inside the conduction band.", "No starting structure put a second electron into the first one's distortion, so a state with two may lie lower than any here, which would deepen its level or add one.", "HSE06 often makes so wide a gap too narrow, by a few tenths of an eV or, in the widest, by over 2 eV, so levels may lie further from one edge or both than is given, and one just inside the true gap may be missed."], "on DD-RSH-CAM": ["Our DFT code then relaxed the perfect cell and two of the defect's structures in DD-RSH-CAM, on the same lattice. The perfect cell's atoms hardly moved. The valence-band top is the perfect cell's highest level, moved by DD-RSH-CAM's step from its k-point to the true top, and the gap of 8.5 eV is DD-RSH-CAM's by our DFT code. DD-RSH-CAM's share of exact exchange falls from 100% at short range to 33% at long range, which is the inverse of the crystal's electronic permittivity, and is half way between at 0.3 Å.", "At each structure's end our DFT code searched for a lower electronic state, with the net spin free. The atoms were held in that search, so it can miss a state that is lower only once they have moved. For the states that count it found none more than 0.03 eV lower.", "With r²SCAN, VASP also relaxed the states that are stable or nearly so in a larger supercell, of 160 atoms whose images lie 12.6 Å apart, and corrected them likewise. That changed their energies by −0.06 eV at +1 and −0.03 eV at 0. DD-RSH-CAM wasn't run in that cell, and its energies at those charges are given the same changes. Any other charge takes the change of the nearest one that was repeated without a trapped carrier. Where its own electron is spread and not trapped, that state takes the change of the one without it.", "As the Fermi level rises through the gap, the defect's charge goes from +1 to 0. (+1/0) lies 8.30 eV above the valence-band top and 0.22 eV below the conduction-band bottom. No negative state was found to be stable in the gap (but no starting structure put a second electron into the first one's distortion).", "Counting from the valence-band top, the study from r²SCAN's energies, in HSE06's gap of 6.5 eV, has (+1/0) at 6.00 eV. That puts (+1/0) 0.53 eV below HSE06's conduction-band bottom. That study's energy at a charge of 0 isn't plain r²SCAN's, whose self-interaction tends to spread a carrier. The trapped electron's energy is taken from its orbital, as calculated in the same structure without that carrier.", "At a charge of +1, it has 6 O at 2.22 Å, where Mg had 6 O at 2.10 Å. At a charge of 0, with one unpaired electron and 55% of the atoms' spin on one Gd, it has 6 O at 2.24 to 2.32 Å, where Mg had 6 O at 2.10 Å.", "The defect's own relaxation in DD-RSH-CAM gained 0.01 eV at +1 and 0.02 eV at 0. With self-interaction taken out, the study in r²SCAN traps an electron 0.53 eV from the conduction-band bottom, at a charge of 0. Methods can differ by half an eV or more on such a carrier, even on one structure.", "At a charge of 0 the defect can capture a hole from the valence-band top, which frees 8.30 eV. The atoms then move, by 1.0 amu^½ Å in mass-weighted distance, and give 1.21 eV to phonons, so the emission peaks at 7.09 eV. Of that relaxation, 0.51 eV is the correction for the cell's size, mostly for the ions' polarisation beyond it. The motion and its forces are only those within the cell. By the forces that set off that motion, the phonons' mean energy is 83 meV, and so the Huang–Rhys factor is 15. That makes the band 0.75 eV wide at half its height in the cold, and 0.78 eV at 300 K. The two states' parabolas cross 10.4 eV up, which is the classical barrier to capture without light. Any error in DD-RSH-CAM's gap passes into these energies. Stiff modes rule the phonons' mean energy, so the Huang–Rhys factor is a lower bound. This isn't the light of a transition within Gd's own d or f shells, which wasn't calculated. This hybrid's light, as it's calculated here, wasn't checked against measurement.", "In our tests on oxides of Zn, Cd or main-group metals, DD-RSH-CAM's gap was usually wider than the measured one, in nine of them by 0.7 eV on average. So this gap may be too wide, and levels may lie nearer one edge or both than is given."]}, "run_times": ["HSE06 single point, with a search for lower states, in our DFT code (78 atoms): 170 s on 8 vCPUs (AMD EPYC).", "HSE06 relaxation, with a search for lower states, in our DFT code (78 atoms): 87 s on 8 vCPUs (AMD EPYC).", "HSE06 band edges of the host in our DFT code (2 atoms): 5 s on 16 vCPUs (AMD EPYC).", "HSE06 relaxation, with a search for lower states, in our DFT code, 2 runs (78 atoms): 18 to 21 s each on one H200.", "DD-RSH-CAM single point, with a search for lower states, in our DFT code (78 atoms): 275 s on 8 vCPUs (AMD EPYC).", "DD-RSH-CAM relaxation, with a search for lower states, in our DFT code (78 atoms): 150 s on 8 vCPUs (AMD EPYC).", "DD-RSH-CAM band edges of the host in our DFT code (2 atoms): 6 s on 16 vCPUs (AMD EPYC).", "DD-RSH-CAM relaxation, with a search for lower states, in our DFT code, 2 runs (78 atoms): 23 to 44 s each on one H200.", "DD-RSH-CAM single point, with a search for lower states, in our DFT code (78 atoms): 11 s on one H200.", "HSE06 single point of a reference in our DFT code, 2 runs (2 atoms): 24 to 27 s each on 8 vCPUs (AMD EPYC).", "r²SCAN single point, with a search for lower states, in our DFT code, 3 runs (78 atoms): 38 to 42 s each on 8 vCPUs (AMD EPYC).", "r²SCAN single point of a reference in our DFT code, 2 runs (2 atoms): 4 to 6 s each on 8 vCPUs (AMD EPYC)."]}